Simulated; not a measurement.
{"formula": "CaLaPdSi2", "space_group": "C2/m", "property": "relaxed structure and formation energy", "method": {"name": "r²SCAN", "program": "dft", "known_error": "On alloys and other crystals with few anions or none in our tests, it missed measured formation enthalpies by 0.05 eV per atom and volumes by 1.5% on average. Its competing phases and elements may have used any of our builds. Put on one zero, their energies agreed within 0.13 meV per atom in nine of ten, but about one magnetic run in fifty ended in another state."}, "notes": ["A learned potential took the relaxation's first steps, and DFT finished it. No distortion of lower symmetry was looked for, except any that an order of spins or orbitals brings, so the crystal may be unstable against one.", "The hull is built from a list of measured and predicted phases of these elements, in the same method. Most of those were relaxed by a learned potential and then loosely by DFT, which in a few left the potential's cell as it was.", "In our tests the cohesive energies of 22 transition metals missed by 0.4 eV per atom on average, and a compound carries its elements' errors in proportion.", "The states at the Fermi level are averaged over about 0.1 eV.", "A label such as Si1 counts that element's sites, in the structure's order.", "Our list of phases has no other structure of this formula, so none was compared."], "values": {"formation_energy_eV_per_atom": -0.854, "energy_above_hull_meV_per_atom": 25, "cohesive_energy_eV_per_atom": 4.74, "band_gap_eV": 0.0, "states_at_fermi_level_per_eV_per_atom": 0.47, "unenhanced_sommerfeld_coefficient_mJ_per_K2_per_mol_of_atoms": 1.12, "density_g_per_cm3": 4.93, "volume_Å3_per_atom": 22.99, "magnetic_order": "none", "dimensions_of_bonding": 3, "is_polar": false, "nearest_neighbours_Å": {"Si–Si": 2.36, "Pd–Si": 2.48, "Ca–Si": 3.07, "La–Pd": 3.16}, "neighbours": {"Ca": "6 Si at 3.07 to 3.31 Å, 2 Pd at 3.08 Å and 3 Ca (1 at 3.69 and 2 at 3.73 Å)", "La": "4 Pd (1 at 3.16, 2 at 3.20 and 1 at 3.29 Å) and 7 Si at 3.17 to 3.31 Å", "Pd": "3 Si (2 at 2.48 and 1 at 2.51 Å), 2 Ca at 3.08 Å and 4 La (1 at 3.16, 2 at 3.20 and 1 at 3.29 Å)", "Si1": "1 Si at 2.36 Å, 2 Pd at 2.48 Å, 1 Ca at 3.08 Å and 5 La (1 at 3.17, 2 at 3.22 and 2 at 3.31 Å)", "Si2": "1 Si at 2.43 Å, 1 Pd at 2.51 Å (Si–Si–Pd 113°), 5 Ca (2 at 3.07, 2 at 3.10 and 1 at 3.31 Å) and 2 La at 3.27 Å"}, "shortest_distances_of_other_pairs_Å": {"Ca–La": 3.87}, "lowest_mixture_of_other_formulas": [{"formula": "La2PdSi3", "space_group": "P6/mmm", "share_of_atoms": 0.48, "formation_energy_eV_per_atom": -0.984, "structure_is_by_analogy": true}, {"formula": "Ca2Pd2Si", "space_group": "Fdd2", "share_of_atoms": 0.2, "formation_energy_eV_per_atom": -0.829, "structure_is_by_analogy": true}, {"formula": "Ca3La2Si4", "space_group": "Pnma", "share_of_atoms": 0.18, "formation_energy_eV_per_atom": -0.726, "structure_is_by_analogy": true}, {"formula": "Ca3Pd2Si2", "space_group": "Pbcm", "share_of_atoms": 0.14, "formation_energy_eV_per_atom": -0.791, "structure_is_from": "Alexandria"}], "energy_above_that_mixture_meV_per_atom": 25}, "structure": {"cell": {"a": 11.009, "b": 4.308, "c": 10.889, "beta": 117.06}, "sites": [["Ca", "4i", 0.0981, 0, 0.4006], ["La", "4i", 0.2899, 0, 0.8458], ["Pd", "4i", 0.4378, 0, 0.1849], ["Si", "4i", 0.041, 0, 0.9172], ["Si", "4i", 0.3951, 0, 0.3922]], "relaxed_in": "r²SCAN", "before_relaxation": {"source": "a calculated one from the Open Quantum Materials Database", "space_group": "C2/m", "cell": {"a": 10.885, "b": 4.348, "c": 10.863, "beta": 117.5}, "sites": [["Ca", "4i", 0.0963, 0, 0.4003], ["La", "4i", 0.2923, 0, 0.8425], ["Pd", "4i", 0.4317, 0, 0.1805], ["Si", "4i", 0.0468, 0, 0.9217], ["Si", "4i", 0.3915, 0, 0.3914]]}}, "notes_on_the_results": {"notes": ["The formation energy is relative to fcc Ca, double hcp La, fcc Pd (ferromagnetic in r²SCAN, unlike the real metal; the moments lower that metal by about 10 meV per Pd atom) and diamond Si.", "No lower state came from starting with parallel spins."]}, "run_times": {"relaxation_and_ground_state": ["The learned potential PET-MAD, first guess at the structure, which DFT may not use (10 atoms): 10 s on 4 vCPUs (Intel Xeon).", "r²SCAN single point, 2 runs (10 atoms): 14 s (128 k-points, light settings) and 15 s (48 k-points, spin-polarised) on 4 vCPUs (AMD EPYC).", "r²SCAN single point, 3 runs (10 atoms): from 7 s (128 k-points, spin-polarised, light settings) to 13 s (450 k-points) on 16 vCPUs (AMD EPYC), summing to 29 s.", "r²SCAN relaxation (10 atoms, 200 k-points, 5 steps): 14 s on 16 vCPUs (AMD EPYC).", "r²SCAN single point with band energies (10 atoms, 240 k-points, bands at 283 k-points): 23 s on 16 vCPUs (AMD EPYC).", "Together these used 20 vCPU-minutes."]}}